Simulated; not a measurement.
{"formula": "LaCoSi", "space_group": "P4/nmm", "property": "phonon-limited electrical resistivity", "method": {"name": "An attempt at harmonic phonons and their coupling to each spin's electrons by linear response in PBEsol, without spin–orbit coupling", "program": "dft", "known_error": "It leaves out magnons and disorder of the spins, and in our tests it gave 0.24 to 0.79 times the measured resistivities of seven magnets that are ordered at 300 K, and Fe's current a polarisation of 21%, against 77% measured in a film (arXiv:2412.20531)."}, "notes": ["It's in PBEsol since the DFT code's linear response in r²SCAN doesn't take magnets.", "The remaining notes are on the crystal's structure and ground state.", "r²SCAN+rVV10 can give a metal moments that are too large, or that the real one lacks, and can choose the wrong order."], "caution": "Some of these results are doubtful; see the notes after them.", "structure": {"origin_choice": 2, "cell": {"a": 4.042, "c": 7.25}, "sites": [["La", "2c", 0.25, 0.25, 0.3092], ["Co", "2a", 0.75, 0.25, 0], ["Si", "2c", 0.25, 0.25, 0.841]], "relaxed_in": "r²SCAN+rVV10", "starting_structure": "a calculated one from the Materials Project"}, "values": {"resistivity_300K_microohm_cm": null}, "ground_state": {"method": "r²SCAN+rVV10", "program": "dft", "energy_above_hull_meV_per_atom": 0, "magnetic_order": "antiferromagnetic", "kind_of_order_is_decided_in_this_method": false}, "notes_on_the_results": {"notes": ["No value is given. PBEsol loses or turns 69% of its moments, so the response would be of another state than the ground state's. Either state may be the real one.", "Its moments change by 21% with the smearing and k-points of the linear response, so they are too fragile for it.", "The run wasn't on the structure given, but on the one to which it relaxes again in PBEsol without dispersion forces.", "The remaining notes are on the crystal's structure and ground state.", "Learned potentials relaxed some other structures of this formula and put them higher, and DFT didn't calculate them, so one may still be lower.", "The magnetic order is undecided, since the lowest states are too close to rank with confidence.", "In its magnetic order, a distortion strains the crystal by up to 1.0%, which is averaged out in the structure that is given."]}, "run_times": {"this_property": ["PBEsol single point (12 atoms, 36 k-points, spin-polarised): 11 s on 4 vCPUs (AMD EPYC).", "PBEsol relaxation, 3 runs (12 atoms, spin-polarised): from 15 s (160 k-points, 6 steps) to 26 s (392 k-points, 5 steps) on 16 vCPUs (AMD EPYC), summing to 66 s.", "PBEsol DFPT electron–phonon coupling with its ground state and Boltzmann resistivity, stopped early after an imaginary phonon (12 atoms, 64 k-points, 8-point q-mesh, spin-polarised): 27 min on 60 vCPUs (Intel Xeon).", "Together these used 27 vCPU-hours."]}}